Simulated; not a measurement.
{"fragment": "HCl", "formula": "HCl", "face": "γ-TiAl(110)", "about": "Part of a network of reactions for the thermal atomic layer deposition of TiAl on itself. The slab was cut from the crystal at rev-vdW-DF2's lattice (a = 2.808, c = 4.064 Å), and is 8.4 Å thick, with its lowest 57% of atoms held and Al outermost. Its indices are those of the usual four-atom cell, whose a is √2 times that one. In rev-vdW-DF2 it had the lowest surface energy, by only 1 to 3%, of 8 endings of 5 low-index faces that aren't polar, each in its smallest cell, at chemical potentials midway between those of the film's equilibria with its two neighbouring solids. In rev-vdW-DF2's tests of this slab with Cl, CO and an adatom, a finer k-mesh than the energies' moved an energy of adsorption by up to 0.02 eV (1.3%), a wider cell (where the site was the same) by 0.02 eV (1.4%), and more held layers by 0.09 eV (6.0%), where the percentages are of those energies' mean size. The film is taken to be this form of the crystal, though it may grow in another, or be amorphous. The clean slab has no moment in rev-vdW-DF2, but r²SCAN+rVV10 has a magnetic state that is 5 meV an atom lower, which isn't used.", "method": "Plane-wave PAW DFT. rev-vdW-DF2 made the structures and vibrations, from starts that learned potentials proposed, and r²SCAN+rVV10, optB88-vdW and RPBE are single points on those structures. optB88-vdW is close kin to rev-vdW-DF2, so their agreement shows little, and RPBE has no dispersion, so it binds large fragments too weakly. A star marks what is adsorbed. Each fragment is alone in its cell on a clean face, where a film that grows is crowded and rough. Energies are electronic, with no zero-point energy unless they say so. The slab is Al48Ti36, with its lowest 48 atoms held, in a cell of 1.37 nm² by 25 Å, with a dipole correction. Its k-mesh is 2×2 shifted for structures and 3×3 for energies, which are extrapolated from a Gaussian smearing of 0.2 eV. Each energy had a search for lower electronic states. rev-vdW-DF2's also tested for a magnet, and the other methods have spin only where it found one. Free molecules and solids were relaxed in rev-vdW-DF2 too, in cells and meshes of their own, and each method has one cutoff for them and the slab. Atoms count as bonded within 1.22 times the sum of their covalent radii plus 0.1 Å, and hollows of different stacking aren't told apart. Wavenumbers are with the slab held still, so by the reduced mass the stretch of a bond to one of its atoms is too low, by up to about half where that atom is much the lighter.", "search": "The learned potential PET-MAD relaxed 32 starts, which were made by docking it at random sites. It then tried 16 changes to the lowest. Another learned potential relaxed 48 more starts. DFT relaxed 5 of the proposed structures.", "known_errors": ["Against 9 binding energies of H, O and small molecules on Ru, Rh and Ir, derived from measurements, the mean absolute error was 0.33 eV (29% of the mean size) in rev-vdW-DF2, 0.49 (43%) in r²SCAN+rVV10, 0.33 (29%) in optB88-vdW and 0.29 (25%) in RPBE. In rev-vdW-DF2, all of them were too strong. RPBE's error is mostly that of NH₃ and two alkanes, which it binds too weakly or not at all. In rev-vdW-DF2, 7 differences between them of over 0.2 eV (0.61 on average) were 25% off, and 100% had the right sign. So rev-vdW-DF2 missed our pass mark (0.2 eV and 25%, with differences under 50% off and 85% right in sign). Trends between faces are barely tested. No measured case had a halogen, a precursor or a large ligand, or was on Mo or a compound.", "A random 75 early fragments were searched again, about three times as hard and from another seed. In rev-vdW-DF2 that found a state over 0.1 eV lower (3% of a mean formation energy) in 6 of them, by at most 0.8 eV. The larger ones among them had had about 50 to 65 starts on PET-MAD, where later ones have 112."], "first_starts_that_became_something_else_on_PET-MAD": {"Cl* + H*": 6}, "adsorption_energy_eV": {"reaction": "HCl(g) → HCl*", "rev-vdW-DF2": -0.25, "r²SCAN+rVV10": -0.24, "optB88-vdW": -0.27, "RPBE": -0.03, "range": "0.24 eV, 122% of their mean size (0.03 eV without RPBE)", "signs": "too near zero to tell"}, "desorption": {"about": "Whole, by detailed balance with an ideal gas, assuming that every collision sticks with no barrier, on 15 sites a nm². It may react sooner. The adsorbate's atoms vibrate harmonically on a rigid slab, with imaginary modes and those under 50 cm⁻¹ raised to that, which understates the entropy of what is loosely bound.", "°C": [200, 300, 400], "rev-vdW-DF2_zero_point_change_on_adsorbing_eV": 0.01, "free_energy_of_adsorption_at_10_Pa_eV": {"rev-vdW-DF2": [0.7, 0.89, 1.08], "r²SCAN+rVV10": [0.7, 0.9, 1.09], "optB88-vdW": [0.67, 0.87, 1.05]}, "log10_rate_constant_per_s": {"rev-vdW-DF2": [11.6, 11.9, 12.1], "r²SCAN+rVV10": [11.6, 12.0, 12.2], "optB88-vdW": [11.3, 11.7, 11.9], "range": [0.3, 0.3, 0.3]}, "unbound_at_this_structure_or_too_weakly_bound_for_a_rate_in": ["RPBE"]}, "in_rev-vdW-DF2": {"bonded": "no bond to the slab", "bonds_to_the_slab_Å": "none, and the nearest contact is 2.73 Å", "own_bonds_Å": {"Cl1–H2": 1.32}, "bader_charge_e": -0.13, "bader_charges_e": {"Cl1": -0.36, "H2": 0.23}, "work_function_eV": {"clean": 4.29, "with_it": 4.58}, "largest_move_of_a_slab_atom_Å": 0.04, "wavenumbers_cm-1": "7 18 55 245 323 2370", "structure_Å": "Cl1 0.00 0.00 3.11; H2 0.00 0.00 1.78"}, "run_times": ["a search for a fragment's poses with the learned potential PET-MAD (86 atoms): 251 s on 16 vCPUs (Intel Xeon).", "relaxations with a learned potential, and not DFT (86 atoms): 5 s on one shared H100.", "rev-vdW-DF2 relaxation of a slab, 6 runs (84 to 86 atoms): 24 to 344 s each on 16 vCPUs (AMD EPYC, Intel Xeon).", "rev-vdW-DF2 single point on a slab, with a search for lower electronic states, 3 runs (84 to 86 atoms): 22 to 336 s each on 16 vCPUs (AMD EPYC, Intel Xeon).", "r²SCAN+rVV10 single point on a slab, with a search for lower electronic states, 2 runs (84 to 86 atoms): 85 to 125 s each on 16 vCPUs (AMD EPYC).", "optB88-vdW single point on a slab, with a search for lower electronic states, 2 runs (84 to 86 atoms): 35 to 103 s each on 16 vCPUs (AMD EPYC, Intel Xeon).", "RPBE single point on a slab, with a search for lower electronic states, 2 runs (84 to 86 atoms): 26 to 36 s each on 16 vCPUs (AMD EPYC).", "rev-vdW-DF2 force constants of an adsorbate by finite differences in the DFT code (86 atoms): 123 s on 16 vCPUs (AMD EPYC)."]}